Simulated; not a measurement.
{"formula": "Sr2YbReO6", "space_group": "Fm-3m", "property": "magnetic ground state among collinear orders", "method": {"name": "r²SCAN", "program": "dft", "known_error": "On compounds of Ce, Yb and the actinides in our tests, it told rightly whether a magnet has a net moment or is an antiferromagnet in 29 of 41, and gave moments to 30 of 43 that have no magnetic order."}, "notes": ["The moments are spins alone, and a site's is that within a sphere whose radius is about 0.4 of its atom's shortest bond. That holds only a third to three quarters of a 4d or 5d ion's spin.", "The polarisation is averaged over about 0.1 eV.", "A real form can lie above another if it is made at high pressure or temperature. DFT can also misrank two forms, as r²SCAN puts rutile above anatase, and hcp Co above bcc.", "r²SCAN binds trivalent Yb too weakly, by about 0.6 eV for each Yb atom beyond its usual error, and divalent YbCl₂ by 0.4, in our tests against measurement. It also puts Yb's filled 4f levels too high, which narrows the gap of a compound of divalent Yb or closes it.", "r²SCAN can give a metal moments that are too large, or that the real one lacks, and can choose the wrong order."], "caution": "Some of these results are doubtful; see the notes after them.", "structure": {"cell": {"a": 8.214}, "sites": [["Sr", "8c", 0.25, 0.25, 0.25], ["Yb", "4a", 0, 0, 0], ["Re", "4b", 0.5, 0.5, 0.5], ["O", "24e", 0.2645, 0, 0]], "relaxed_in": "r²SCAN", "starting_structure": "a calculated one from the Materials Project"}, "values": {"magnetic_order": "ferrimagnetic", "kind_of_order_is_decided_in_this_method": false, "net_moment_μB_per_formula_unit": 1.0, "magnetisation_T": 0.084, "site_moments_μB": {"Yb": -0.65, "Re": 0.76, "O": 0.02}, "spin_polarisation_at_fermi_level_percent": 100, "whole_band_gap_of_the_insulating_spin_eV": 1.21, "list_of_orders": [{"order": "the ground state's order (spins opposed in none of the Re–Re pairs at 5.81 Å and all of the Re–Yb pairs at 4.11 Å)", "energy_meV_per_magnetic_atom": 0}, {"order": "spins opposed in 2/3 of the Re–Re pairs at 5.81 Å and 2/3 of the Re–Yb pairs at 4.11 Å", "energy_meV_per_magnetic_atom": 10.8}, {"order": "spins opposed in 2/3 of the Re–Re pairs at 5.81 Å and 1/3 of the Re–Yb pairs at 4.11 Å", "energy_meV_per_magnetic_atom": 28}]}, "ground_state": {"method": "r²SCAN", "program": "dft", "energy_above_hull_meV_per_atom": 42}, "notes_on_the_results": {"notes": ["By their coarse meshes of k-points, the list's energies can be several meV off.", "The crystal lies 42 meV per atom above another structure of this formula, one built by analogy with a form of Sr₂CaReO₆, in space group P2_1/c.", "The magnetic order is undecided, since the lowest states are too close to rank with confidence. One of them has opposed spins and no net moment, and the values are for another. Spins are opposed in all of the Re–Yb pairs at 4.11 Å and in none of the Re–Re pairs at 5.81 Å.", "This is the lowest state found from 18 collinear starts. The list's distances and energies, per Yb or Re atom, are from rougher runs with fewer k-points, on one structure close to the final one. Some spins of a parallel start turned over by themselves, so there is no relaxed parallel state to compare with.", "The state that parallel spins led to gains 31 meV per Yb or Re atom on leaving the crystal's symmetry, under which the electrons share a degenerate level's orbitals equally. That comes from filling some of those orbitals rather than others, together with the distortion, and mostly from the filling if the atoms hardly move.", "A distortion to a lower symmetry strains the crystal by up to 0.2%, which is averaged out in the structure that is given.", "It is a half-metal, with its gap in the minority spin.", "Its bands and formation energy have no values with spin–orbit coupling, since the further runs for that didn't find the crystal's magnetic state again.", "The sizes of their spin moments in μB with the coupling, and in brackets without it, are: Yb 0.53 (0.65), Re 0.73 (0.76), net 1.06 (1.00) per formula unit.", "With an open 4f shell on Yb, the crystal may really have a gap: in our tests r²SCAN left none in NaYbS₂, to which HSE06 gave 2.2 eV.", "The ground state leaves out spin–orbit coupling, which is strong on Re, and can change or remove the moments, and with them the order and any gap."]}}